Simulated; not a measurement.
{"formula": "Ca7NbSi2N9", "space_group": "P2_1/m", "property": "surface energy and band edges", "of": {"face": "(1 1 1)", "termination": "N, with 5 Ca at 0.65 Å beneath it as cut"}, "method": {"name": "r²SCAN on a slab, with HSE06 for the band edges that are marked so", "program": "dft", "known_error": "In our tests on ten faces, ionisation energies were on average 0.4 eV off in HSE06 and 0.8 in r²SCAN, and up to 1.1 and 1.7 too low (MgO), and seven faces' affinities 0.3 and 0.4 eV off on average, and up to 0.9 and 1.2; the surface energy is untested."}, "notes": ["The band edges are the crystal's own, and leave out the face's states in the gap.", "The cut breaks 21.5 Ca–N (2.41 to 2.98 Å) bonds per nm², for the two new faces together.", "The slab is bare and stoichiometric. A learned potential (PET-OMat) chose its cut and starting positions, from which r²SCAN relaxed it, with its middle held. A reconstruction may have been missed.", "The remaining notes are on the crystal's structure and ground state.", "The gap in r²SCAN is typically 20 to 30% too narrow, by our tests."], "caution": "Some of these results are doubtful; see the notes after them.", "structure": {"cell": {"a": 6.022, "b": 9.885, "c": 8.964, "beta": 92}, "sites": [["Ca", "2e", 0.0902, 0.25, 0.1987], ["Ca", "4f", 0.0691, 0.5781, 0.1691], ["Ca", "4f", 0.2488, 0.078, 0.5049], ["Ca", "4f", 0.4321, 0.5558, 0.8336], ["Nb", "2e", 0.7204, 0.25, 0.438], ["Si", "2e", 0.324, 0.25, 0.938], ["Si", "2e", 0.5411, 0.25, 0.7223], ["N", "2e", 0.2467, 0.25, 0.7412], ["N", "2e", 0.4431, 0.25, 0.3332], ["N", "2e", 0.62, 0.25, 0.9158], ["N", "4f", 0.1155, 0.5986, 0.6575], ["N", "4f", 0.2327, 0.1007, 0.0181], ["N", "4f", 0.3664, 0.6098, 0.3695]], "relaxed_in": "r²SCAN", "starting_structure": "a calculated one from the Materials Project", "slab": {"atoms": 190, "thickness_A": 22.0, "surface_cell": {"a": 10.97, "b": 11.58, "gamma": 72.5}}}, "values": {"surface_energy_J_per_m2": 1.11, "ionisation_energy_eV": 3.18, "electron_affinity_eV": 0.77, "ionisation_energy_hse06_eV": 3.6, "electron_affinity_hse06_eV": 0.44, "gap_at_face_eV": 1.81, "empty_surface_states_below_conduction_bottom_eV": 0.6, "tensile_surface_stress_averaged_over_directions_N_per_m": 0.7, "outer_atoms_move_out_from_slab_middle_A": {"N": -0.1}}, "ground_state": {"method": "r²SCAN", "program": "dft", "energy_above_hull_meV_per_atom": 0, "magnetic_order": "none"}, "notes_on_the_results": {"notes": ["The lowest of the face's empty states lies only 1.36 eV under the vacuum level, and so may reach well outside the face."]}, "run_times": {"this_property": ["The learned potential PET-OMat, first guess at the structure, which DFT may not use (38 atoms): 13 s on 4 vCPUs (AMD EPYC).", "The learned potential PET-OMat, screening and relaxations of candidate slabs, 4 runs: from 90 s (at most 128 atoms, 1 face) to 12 min (at most 128 atoms, 13 faces) on 16 vCPUs (AMD EPYC), summing to 23 min.", "r²SCAN relaxation in a fixed cell, 8 runs (cell with vacuum): from 26 s (76 atoms, 6 k-points, 8 steps) to 2.9 min (190 atoms, 4 k-points, 6 steps) on 16 vCPUs (AMD EPYC), summing to 12 min.", "r²SCAN single point, 15 runs: from 12 s (38 atoms, 30 k-points) to 1.9 min (190 atoms, 6 k-points, cell with vacuum) on 16 vCPUs (AMD EPYC), summing to 12 min.", "r²SCAN single point (38 atoms, 24 k-points): 36 s on 4 vCPUs (AMD EPYC).", "r²SCAN single point with band energies, 5 runs: from 11 s (38 atoms, 24 k-points, bands at 1 k-point) to 4.2 min (190 atoms, 4 k-points, bands at 14 k-points, cell with vacuum) on 16 vCPUs (AMD EPYC), summing to 14 min.", "r²SCAN single point with band energies (38 atoms, 16 k-points, bands at 1 k-point): 25 s on 4 vCPUs (AMD EPYC).", "HSE06 single point with band energies (38 atoms, 24 k-points, bands at 2 k-points): 44 s on 32 vCPUs (AMD EPYC).", "HSE06 single point, 4 runs (cell with vacuum): from 89 s (76 atoms, 4 k-points) to 5.3 min (114 atoms, 4 k-points) on 16 vCPUs (AMD EPYC), summing to 13 min.", "Together these used 20 vCPU-hours.", "These runs were for 4 cuts of its faces together."]}}